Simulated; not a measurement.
{"formula": "MgZrTi2N", "space_group": "P4/mmm", "property": "relaxed structure and formation energy", "method": {"name": "r²SCAN", "program": "dft", "known_error": "On compounds other than oxides and halides in our tests, it missed measured formation enthalpies by 0.06 eV per atom and volumes by 1.6% on average. Its competing phases and elements may have used any of our builds. Put on one zero, their energies agreed within 0.13 meV per atom in nine of ten, but about one magnetic run in fifty ended in another state."}, "notes": ["A learned potential took the relaxation's first steps, and DFT finished it. No distortion of lower symmetry was looked for, except any that an order of spins or orbitals brings, so the crystal may be unstable against one.", "The hull is built from a list of measured and predicted phases of these elements, in the same method. Most of those were relaxed by a learned potential and then loosely by DFT, which in a few left the potential's cell as it was.", "In our tests the cohesive energies of 22 transition metals missed by 0.4 eV per atom on average, and a compound carries its elements' errors in proportion.", "The states at the Fermi level are averaged over about 0.1 eV.", "Our list of phases has no other structure of this formula, so none was compared."], "caution": "Some of these results are doubtful; see the notes after them.", "values": {"formation_energy_eV_per_atom": -0.773, "energy_above_hull_meV_per_atom": 113, "cohesive_energy_eV_per_atom": 5.08, "band_gap_eV": 0.0, "states_at_fermi_level_per_eV_per_atom": 0.66, "unenhanced_sommerfeld_coefficient_mJ_per_K2_per_mol_of_atoms": 1.56, "density_g_per_cm3": 4.71, "volume_Å3_per_atom": 15.89, "magnetic_order": "antiferromagnetic", "kind_of_order_is_decided_in_this_method": false, "net_moment_μB_per_formula_unit": 0.0, "dimensions_of_bonding": 3, "is_polar": false, "nearest_neighbours_Å": {"Ti–N": 2.09, "Zr–N": 2.27, "Mg–Zr": 2.96}, "neighbours": {"Mg": "4 Zr at 2.96 Å and 8 Ti at 3.09 Å [cuboctahedron]", "Zr": "2 N at 2.27 Å (180° apart), 4 Mg at 2.96 Å and 8 Ti at 3.09 Å", "Ti": "2 N at 2.09 Å (180° apart), 4 Ti at 2.96 Å, 4 Mg at 3.09 Å and 4 Zr at 3.09 Å", "N": "4 Ti at 2.09 Å and 2 Zr at 2.27 Å [NTi₄Zr₂ octahedron]"}, "lowest_mixture_of_other_formulas": [{"formula": "ZrTi2N", "space_group": "Cmmm", "share_of_atoms": 0.8, "formation_energy_eV_per_atom": -1.107, "structure_is_from": "Alexandria"}, {"formula": "Mg", "share_of_atoms": 0.2}], "energy_above_that_mixture_meV_per_atom": 113}, "structure": {"cell": {"a": 4.184, "c": 4.54}, "sites": [["Mg", "1a", 0, 0, 0], ["Zr", "1c", 0.5, 0.5, 0], ["Ti", "2e", 0, 0.5, 0.5], ["N", "1d", 0.5, 0.5, 0.5]], "relaxed_in": "r²SCAN", "before_relaxation": {"source": "a calculated one from the Alexandria database", "space_group": "P4/mmm", "cell": {"a": 4.202, "c": 4.548}, "sites": [["Mg", "1a", 0, 0, 0], ["Zr", "1c", 0.5, 0.5, 0], ["Ti", "2e", 0, 0.5, 0.5], ["N", "1d", 0.5, 0.5, 0.5]]}}, "notes_on_the_results": {"notes": ["The formation energy is relative to hcp Mg, ω-Zr (lower in r²SCAN than its usual form), ω-Ti (lower in r²SCAN than its usual form) and N₂ molecules.", "The magnetic order is undecided, since the lowest states are too close to rank with confidence. DFT often gives a metal weak moments that the real one lacks, so this one's may not be real."]}, "run_times": {"relaxation_and_ground_state": ["The learned potential PET-MAD, first guess at the structure, which DFT may not use (5 atoms): 17 s on 4 vCPUs (AMD EPYC).", "r²SCAN single point, 15 runs: from 5 s (5 atoms, 392 k-points, light settings) to 52 s (10 atoms, 200 k-points, spin-polarised, light settings) on 4 vCPUs (Intel Xeon), summing to 4.8 min.", "r²SCAN single point (10 atoms, 576 k-points, spin-polarised): 16 s on 16 vCPUs (Intel Xeon).", "r²SCAN relaxation, 2 runs (5 atoms, 490 k-points): 12 s (4 steps) and 36 s (spin-polarised, 6 steps) on 4 vCPUs (Intel Xeon).", "r²SCAN relaxation (10 atoms, 576 k-points, spin-polarised, 4 steps): 19 s on 16 vCPUs (Intel Xeon).", "r²SCAN single point with band energies (10 atoms, 576 k-points, bands at 144 k-points, spin-polarised): 18 s on 16 vCPUs (Intel Xeon).", "Together these used 37 vCPU-minutes."]}}